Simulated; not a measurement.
{"formula": "Mn2AlO6", "space_group": "P-31m", "property": "magnetic ordering temperature, exchange couplings and magnons", "method": {"name": "r²SCAN linear response, with a classical Monte Carlo", "program": "The DFT code and UppASD 6.0.2"}, "notes": ["The spins are turned slightly, with all the electrons free to relax, and the energy is mapped on E = −Σ J e·e over pairs of unit vectors, so a positive J favours parallel spins.", "The response leaves out the U with which the crystal was relaxed.", "The Curie–Weiss temperature is much rougher than an ordering temperature, and can have the wrong sign where couplings compete.", "A coupling's neighbours are the number of such pairs that an atom of its first site has, on average.", "The remaining notes are on the crystal's structure and ground state.", "r²SCAN+U can choose the wrong magnetic order, or give one to a crystal that really has none."], "caution": "Some of these results are doubtful; see the notes after them.", "values": {"curie_temperature_K": 180, "mean_field_temperature_K": 219, "curie_weiss_temperature_K": 219, "model_keeps_the_order": true, "magnon_bandwidth_meV": 75, "spin_wave_stiffness_meV_Å2": 232, "exchange_stiffness_pJ_per_m": 5.7, "mean_spins_with_what_they_induce_μB": {"Mn": 2.5}, "chief_couplings": [{"pair": "Mn–Mn", "distance_Å": 2.75, "neighbours": 3, "J_meV": -5.6}, {"pair": "Mn–Mn", "distance_Å": 4.14, "neighbours": 2, "J_meV": 6.36}, {"pair": "Mn–Mn", "distance_Å": 4.77, "neighbours": 6, "J_meV": 4.07}, {"pair": "Mn–Mn", "distance_Å": 4.97, "neighbours": 6, "J_meV": 3.76}, {"pair": "Mn–Mn", "distance_Å": 5.5, "neighbours": 3, "J_meV": -0.59}, {"pair": "Mn–Mn", "distance_Å": 6.31, "neighbours": 6, "J_meV": 1.5}, {"pair": "Mn–Mn", "distance_Å": 6.31, "neighbours": 6, "J_meV": 0.36}]}, "structure": {"cell": {"a": 4.767, "c": 4.139}, "sites": [["Mn", "2c", "1/3", "2/3", 0], ["Al", "1b", 0, 0, 0.5], ["O", "6k", 0.3383, 0, 0.2451]], "relaxed_in": "r²SCAN+U (U = 1.7 eV on Mn)", "starting_structure": "a calculated one from the Alexandria database"}, "ground_state": {"method": "r²SCAN+U", "program": "dft", "energy_above_hull_meV_per_atom": 111, "magnetic_order": "ferromagnetic"}, "notes_on_the_results": {"notes": ["An oxide or a halide without a gap is often a false metal, whose couplings can be far from the real crystal's.", "In this calculation it is a metal.", "All of one atom's couplings add up to: Mn +56.5 meV. The model fades them out between 12 and 24 Å, and each sum is of the faded ones, though the chief couplings are given whole.", "In the model this order is stable against every small turn, so no spiral, canting or other order lies lower.", "The magnons are from linear spin-wave theory without anisotropy. Their stiffness is the geometric mean of three principal values that run from 180 to 410 meV Å². The higher magnons would be broadened by the electrons' spin flips.", "The response is on a k-mesh of 1,200 points, with a smearing of 0.1 eV.", "A metal's distant couplings converge slowly. In our test on 142 metals of up to 16 atoms, by the force theorem, a k-mesh 1.5 times as fine, with the couplings faded out by 36 Å, changed the mean-field temperature by a median 1%. It changed those stiffnesses and magnon speeds that we would give as values by a median 3%, and one in ten by over 14%, and it reversed the order's stability against small turns in 9 of the metals.", "The remaining notes are on the crystal's structure and ground state.", "The Mn ions lie on a symmetry axis and, by a rough count from the net moment, may have their d level partly filled. Uniform strains that split it led to no clearly lower state, but no run started from a Jahn–Teller distortion that alternates from ion to ion. So r²SCAN+U could have missed a gap that needs such a distortion, or an order of the orbitals or charges.", "The crystal comes out as a metal with its U, which suits insulators: a U favours moments, and an order of charges or orbitals that would open a gap can be missed."]}, "run_times": {"this_property": ["r²SCAN single point (9 atoms, 252 k-points, spin-polarised, light settings): 16 s on 4 vCPUs (AMD EPYC).", "r²SCAN single point with exchange couplings (9 atoms, 1,200 k-points, spin-polarised): 14 min on 4 vCPUs (Intel Xeon).", "UppASD, classical Heisenberg Monte Carlo temperature scan with the model's ground state and spin waves (2 spins and 1,432 couplings per cell, supercells of some thousands of spins): 6.8 min on 2 vCPUs (Intel Xeon).", "Together these used 70 vCPU-minutes."]}}